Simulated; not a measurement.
{"formula": "LiTl(BF4)2", "space_group": "R-3", "property": "spin–orbit splittings at the band edges", "method": {"name": "r²SCAN with spin–orbit coupling", "program": "dft", "known_error": "In our tests on 11 semiconductors with no atom heavier than tellurium, r²SCAN's split-off energies were typically 5% under the measured ones (in Carrier and Wei, arXiv:cond-mat/0403409), while its gaps are usually too narrow, and its spin splittings have had only one test against measurement (Sakano et al., arXiv:1205.3005)."}, "notes": ["The bands, and so the gap, were made self-consistent with spin–orbit coupling, with no atom moved.", "The crystal has an inversion, which with time reversal keeps every level twofold, so no band's spins are split.", "Coordinates of k are in the reciprocal axes of the conventional cell.", "The remaining notes are on the crystal's structure and ground state.", "Without spin–orbit coupling, the gap in r²SCAN of a halide of Tl or Pb is typically about 10% too narrow.", "With spin–orbit coupling a gap in r²SCAN is usually too narrow, so it needn't be nearer the real one than the gap without."], "structure": {"cell": {"a": 4.869, "c": 22.312}, "sites": [["Li", "3a", 0, 0, 0], ["Tl", "3b", 0, 0, 0.5], ["B", "6c", 0, 0, 0.2612], ["F", "6c", 0, 0, 0.1975], ["F", "18f", 0.0417, 0.4178, 0.3861]], "relaxed_in": "r²SCAN", "starting_structure": "a calculated one from the Alexandria database"}, "values": {"r²SCAN_gap_without_the_coupling_eV": 6.43, "r²SCAN_gap_with_the_coupling_eV": 6.06, "valence_top_at": "near k = (0.63, −0.33, 0.33)", "conduction_bottom_at": "zone-boundary point k = (0, 0, 1.5)", "valence_spin_splitting_meV": 0, "valence_spin_splitting_coefficient_α_eV_Å": 0, "conduction_spin_splitting_meV": 0, "conduction_spin_splitting_coefficient_α_eV_Å": 0}, "ground_state": {"method": "r²SCAN", "program": "dft", "energy_above_hull_meV_per_atom": 0, "magnetic_order": "none"}, "notes_on_the_results": {"notes": ["Without the coupling, neither edge is a threefold level that lies clear of the other bands, so no split-off energy is given."]}, "run_times": {"this_property": ["r²SCAN+SOC single point with band energies (12 atoms, 64 k-points, with a search for the band edges over many further k-points): 9 s on 16 vCPUs (Intel Xeon)."]}}